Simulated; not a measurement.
{"formula": "MgZr2Cu3", "space_group": "P-3m1", "property": "orbital make-up of the electronic states", "method": {"name": "r²SCAN, with Löwdin's projections of the states", "program": "our DFT code", "known_error": "In our tests on 61 crystals, our DFT code and VASP agreed within 0.05 eV on a centre and 1 point on a share nine times in ten, but another choice of orbitals often changes a share by 10 to 60% of itself, and typically moves a centre by 0.1 eV, or by 0.3 for an early metal's d and 0.7 for a metal's p."}, "notes": ["Our DFT code projects the states on free atoms' orbitals, made orthogonal by Löwdin's method, and our own script averages over energy, so counts and shares are approximate.", "A shell's centre is the mean energy of the middle 80% of its filled states, over all its element's atoms, and its marks are the means around their 10% and 90% points. Its count includes its share of the bonds, so a formally empty shell has one too.", "Energies are from the Fermi level, and states are counted down to −12 eV, or −17 for Zr 4d. A shell may have gaps between its marks, so its centre is a mean and needn't be a level. Weight in a distant band can pull a mark far out, and the centre too.", "Densities of states are of both spins, and are converged to about 5%, except beside narrow peaks and in dips. Those at the Fermi level are averaged over about 0.1 eV, so beside a steep edge they take in its tail.", "The rest of the states lies in shells that aren't named, such as most elements' outer s, or in no orbital, as between the atoms. Most metals' empty p shells aren't projected on, so their neighbours' counts and shares take in part of that weight.", "The remaining notes are on the crystal's structure and ground state.", "r²SCAN can give a metal moments that are too large, or that the real one lacks, and can choose the wrong order."], "values": {"filled_shells": {"Zr 4d": {"electrons_per_atom": 3.4, "centre_eV": -2.02, "lower_mark_eV": -4.4, "upper_mark_eV": -0.3}, "Cu 3d": {"electrons_per_atom": 9.7, "centre_eV": -3.31, "lower_mark_eV": -4.0, "upper_mark_eV": -2.5}}, "states_at_the_fermi_level_per_eV_per_atom": 0.53, "mean_states_per_eV_per_atom_in_ranges_from_the_fermi_level": {"−1.5 to 0 eV": 0.64, "−0.3 to 0 eV": 0.65, "0 to 0.3 eV": 0.56, "0 to 1.5 eV": 0.52}, "shares_at_the_fermi_level_percent": {"Zr 4d": 61, "Cu 3d": 11, "the rest": 28}, "states_at_the_fermi_level_per_eV_per_atom_of_its_element": {"Zr 4d": 0.97, "Cu 3d": 0.11}}, "structure": {"cell": {"a": 4.522, "c": 11.195}, "sites": [["Mg", "2d", "1/3", "2/3", 0.1642], ["Zr", "1a", 0, 0, 0], ["Zr", "1b", 0, 0, 0.5], ["Zr", "2d", "1/3", "2/3", 0.676], ["Cu", "2c", 0, 0, 0.2476], ["Cu", "2d", "1/3", "2/3", 0.415], ["Cu", "2d", "1/3", "2/3", 0.9207]], "relaxed_in": "r²SCAN", "starting_structure": "a calculated one from the Alexandria database"}, "ground_state": {"method": "r²SCAN", "program": "our DFT code", "energy_above_hull_meV_per_atom": 35, "magnetic_order": "antiferromagnetic"}, "notes_on_the_results": {"notes": ["Within 1.5 eV of the Fermi level the density of states, per eV and atom and averaged over about 0.1 eV, is highest (0.89) at −0.45 eV. It stays above half of that from −1.58 to +0.53 eV, which reaches beyond those 1.5 eV. Within 1.5 eV of the Fermi level it is lowest (0.32) at +0.60 eV."]}, "run_times": {"this_property": ["Our DFT code, r²SCAN single point with density of states (24 atoms, 243 k-points, 867-point k-mesh for the density of states, spin-polarised): 1.8 min on 16 vCPUs (AMD EPYC)."]}}